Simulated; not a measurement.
{"formula": "Sc6Pd2In", "space_group": "Immm", "property": "orbital make-up of the electronic states", "method": {"name": "r²SCAN, with Löwdin's projections of the states", "program": "our DFT code", "known_error": "In our tests on 61 crystals, our DFT code and VASP agreed within 0.05 eV on a centre and 1 point on a share nine times in ten, but another choice of orbitals often changes a share by 10 to 60% of itself, and typically moves a centre by 0.1 eV, or by 0.3 for an early metal's d and 0.7 for a metal's p."}, "notes": ["Our DFT code projects the states on free atoms' orbitals, made orthogonal by Löwdin's method, and our own script averages over energy, so counts and shares are approximate.", "A shell's centre is the mean energy of the middle 80% of its filled states, over all its element's atoms, and its marks are the means around their 10% and 90% points. Its count includes its share of the bonds, so a formally empty shell has one too.", "Energies are from the Fermi level, and states are counted down to −12 eV, or −17 for Sc 3d, In 5s and In 5p. A shell may have gaps between its marks, so its centre is a mean and needn't be a level. Weight in a distant band can pull a mark far out, and the centre too.", "Densities of states are of both spins, and are converged to about 5%, except beside narrow peaks and in dips. Those at the Fermi level are averaged over about 0.1 eV, so beside a steep edge they take in its tail.", "The rest of the states lies in shells that aren't named, such as most elements' outer s, or in no orbital, as between the atoms. Most metals' empty p shells aren't projected on, so their neighbours' counts and shares take in part of that weight.", "The d shell of Sc is wide enough to take in part of the neighbours' states, so its weight in the filled states and at the Fermi level can be too high.", "These states are calculated without spin–orbit coupling, which would split In 5p."], "structure": {"cell": {"a": 8.957, "b": 9.072, "c": 9.671}, "sites": [["Sc", "8l", 0, 0.2948, 0.237], ["Sc", "8m", 0.2077, 0, 0.1737], ["Sc", "8n", 0.2903, 0.3132, 0], ["Pd", "4g", 0, 0.1549, 0], ["Pd", "4i", 0, 0, 0.3612], ["In", "2b", 0, 0.5, 0.5], ["In", "2d", 0.5, 0, 0.5]], "relaxed_in": "r²SCAN", "starting_structure": "a calculated one from the Alexandria database"}, "values": {"filled_shells": {"Sc 3d": {"electrons_per_atom": 1.8, "centre_eV": -1.4, "lower_mark_eV": -4.1, "upper_mark_eV": -0.2}, "Pd 4d": {"electrons_per_atom": 9.2, "centre_eV": -3.98, "lower_mark_eV": -4.7, "upper_mark_eV": -3.1}, "In 5s": {"electrons_per_atom": 1.3, "centre_eV": -5.95, "lower_mark_eV": -6.9, "upper_mark_eV": -3.0}, "In 5p": {"electrons_per_atom": 3.0, "centre_eV": -2.04, "lower_mark_eV": -4.1, "upper_mark_eV": -0.7}}, "states_at_the_fermi_level_per_eV_per_atom": 0.77, "mean_states_per_eV_per_atom_in_ranges_from_the_fermi_level": {"−1.5 to 0 eV": 0.77, "−0.3 to 0 eV": 1.1, "0 to 0.3 eV": 0.62, "0 to 1.5 eV": 1.3}, "shares_at_the_fermi_level_percent": {"Sc 3d": 77, "Pd 4d": 2, "In 5p": 2, "the rest": 18}, "states_at_the_fermi_level_per_eV_per_atom_of_its_element": {"Sc 3d": 0.88, "Pd 4d": 0.086, "In 5s": 0.011, "In 5p": 0.17}}, "ground_state": {"method": "r²SCAN", "program": "our DFT code", "energy_above_hull_meV_per_atom": 38, "magnetic_order": "none"}, "notes_on_the_results": {"notes": ["Within 1.5 eV of the Fermi level the density of states, per eV and atom and averaged over about 0.1 eV, is highest (2.04) at +0.80 eV. Within 1.5 eV of the Fermi level it is lowest (0.39) at −1.40 eV."]}, "run_times": {"this_property": ["Our DFT code, r²SCAN single point with density of states (18 atoms, 6×6×6 k-mesh, 11×11×11 k-mesh for the density of states): 87 s on 16 vCPUs (AMD EPYC)."]}}